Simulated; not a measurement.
{"formula": "V2AuAl", "space_group": "P4/mmm", "property": "Mössbauer parameters", "of": {"nucleus": "197Au"}, "method": {"name": "r²SCAN", "program": "dft", "known_error": "Those of linear gold(I) were 11 to 38% too small, and those of square-planar gold(III) up to 1.9 mm/s off, most of all where the measured one is near zero. These runs use the DFT code's usual PAW data, as the ground state did."}, "notes": ["The hyperfine field rests on the calculated magnetic order, leaves out its orbital and dipolar parts, which can be as large, and isn't given as a value. It has hardly been tested at this nucleus, and may be several times off.", "Spin–orbit coupling is left out, which can move the gradients at and beside Au. In our tests it moved some heavy elements' by next to nothing, and Bi's in Bi₂Se₃ by over half.", "The gradients are those of the magnetic state, whose order, uneven filling of the orbitals or slight distortion can give a site a gradient or an asymmetry that the structure's symmetry forbids.", "The line was fitted to shifts from −1.47 to +2.45 mm/s, so one outside that range may be further off.", "The remaining notes are on the crystal's structure and ground state.", "r²SCAN can give a metal moments that are too large, or that the real one lacks, and can choose the wrong order.", "r²SCAN's large moments on V made several metals' volumes over 5% too large in our tests."], "values": {"sites": {"Au": {"isomer_shift_mm_per_s": null, "quadrupole_splitting_mm_per_s": -3.28, "Vzz_1e21_V_per_m2": -30.9, "asymmetry": 0, "Vzz_axis": "along c", "contact_hyperfine_field_T": null}}}, "structure": {"cell": {"a": 3.731, "c": 4.297}, "sites": [["V", "2e", 0, 0.5, 0.5], ["Au", "1a", 0, 0, 0], ["Al", "1c", 0.5, 0.5, 0]], "relaxed_in": "r²SCAN", "starting_structure": "a calculated one from the Alexandria database"}, "ground_state": {"method": "r²SCAN", "program": "dft", "energy_above_hull_meV_per_atom": 0, "magnetic_order": "antiferromagnetic"}, "notes_on_the_results": {"notes": ["The parameters are for atoms at rest. Velocities are for the γ ray of 77.3 keV. The splitting has the sign of eQVzz, for the ground level's tabulated quadrupole moment Q of +547 mb (Stone, IAEA, INDC(NDS)-0833, 2021).", "At Au the isomer shift comes out as +4.73 mm/s.", "At Au the calculation gives a contact hyperfine field of zero.", "By Löwdin's projections in the DFT code, Au's d orbitals hold 9.52 electrons, and dxy + dx²−y² − (dxz + dyz)/2 − dz² is 0.00, with z along the axis of Vzz. These counts move charge from anions to cations, so they compare only between sites with like neighbours, and to about 0.03 electron. A positive imbalance makes Vzz more positive, but uneven p orbitals, which aren't counted, often outweigh it.", "The isomer shift is against a source in Pt, from the density at the nucleus by a straight line that is fitted to the measured shifts of 12 sites. It misses those by nearly a fifth of their range, so the shift isn't given as a value."]}, "run_times": {"this_property": ["r²SCAN single point with electric field gradients (8 atoms, 3,388 k-points, spin-polarised): 2.4 min on 4 vCPUs (Intel Xeon).", "r²SCAN single point with electric field gradients on a coarser k-mesh as a check (8 atoms, 1,440 k-points, spin-polarised): 2.9 min on 4 vCPUs (Intel Xeon).", "r²SCAN single point (8 atoms, 726 k-points, spin-polarised): 29 s on 4 vCPUs (AMD EPYC).", "Together these used 23 vCPU-minutes."]}}